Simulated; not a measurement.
{"formula": "CeCu2Si2", "space_group": "I4/mmm", "property": "the elastic constants, and the bulk, shear and Young's moduli", "method": {"name": "small strains, starting from the crystal as relaxed in vdW-DF3-opt2", "program": "VASP 6.6.1", "run_in": "vdW-DF3-opt2", "as_run": ["VASP strained the relaxed crystal, in vdW-DF3-opt2."], "in_general": "The cell is strained slightly along each independent direction, its atoms are relaxed, and the elastic constants are read from the stresses, in the ground state's own method and magnetic order. The moduli are Hill's means for a dense polycrystal at 0 K. They say how a perfect crystal gives at first, and nothing of when it yields or breaks. Our DFT code, VASP or ABINIT gives the forces and stresses, and our own scripts fit the constants to them. Outside our DFT code they also relax the atoms, and they correct VASP's stress for its cutoff."}, "notes": ["VASP strained the relaxed crystal, in vdW-DF3-opt2."], "values": {"bulk_modulus_in_GPa": 119, "shear_modulus_in_GPa": 76, "Young's_modulus_in_GPa": 187}, "structure": {"cell": {"a": 4.072, "c": 9.762}, "sites": [["Ce", "2a", 0, 0, 0], ["Cu", "4d", 0, 0.5, 0.25], ["Si", "4e", 0, 0, 0.379]], "relaxed_in": "vdW-DF3-opt2", "starting_structure": "a measured one from the Crystallography Open Database"}, "notes_on_the_results": {"notes": ["Elastic constants in GPa (atoms relaxed under strains of about 2%, x along a and y in the plane of a and b): C₁₁ = 214, C₁₂ = 53.2, C₁₃ = 84.7, C₃₃ = 194, C₄₄ = 92.0, C₆₆ = 68.6.", "A polycrystal, by Hill's mean: bulk modulus 119 GPa, shear modulus 75.5 GPa, Young's modulus 187 GPa, Poisson's ratio 0.24."]}, "run_times": {"this_calculation": ["The learned potential PET-OMat, finite-difference Hessian to precondition DFT's relaxation, 5 runs (10 atoms): 8 to 9 s each on 4 vCPUs (Intel Xeon), summing to 41 s.", "VASP, vdW-DF3-opt2 relaxation in a fixed cell for the elastic constants, 5 runs (10 atoms, 1,176 k-points, spin-polarised): from 15 min (2 steps) to 84 min (3 steps) on 16 vCPUs, summing to 3.5 h.", "Together these used 56 vCPU-hours."]}}